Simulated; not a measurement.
{"formula": "FrTlMnCl4", "space_group": "P2_1/m", "property": "Bader charges", "method": {"name": "r²SCAN+U+rVV10 (U = 1.7 eV on Mn), with Bader's analysis of the density", "program": "our DFT code", "known_error": "In our tests on over 100 crystals, our DFT code's and VASP's mean charges of an element differed by 0.01 e in the median, and by about 0.3 e at most, in perchlorates, where our DFT code's match a calculation with all the electrons."}, "notes": ["A Bader charge is not an oxidation state: in a salt it's usually smaller, and in an alloy it also counts how the atoms share the space.", "Our own script averages the atoms' charges, and gives any maximum of the density on a bond between two like atoms of a non-metal or metalloid to those atoms.", "The values leave out spin–orbit coupling.", "The remaining notes are on the crystal's structure and ground state.", "Nearly all the compounds of Fr from which the hull is built are copies of like elements' compounds, so a missing competing phase is likelier than usual.", "In our tests on five chlorides and bromides, the gap in r²SCAN with a U was up to 1.5 eV too narrow.", "With spin–orbit coupling a gap in r²SCAN+U+rVV10 is usually too narrow, so it needn't be nearer the real one than the gap without.", "r²SCAN+U+rVV10 can choose the wrong magnetic order, or give one to a crystal that really has none."], "caution": "The crystal's structure or ground state is in some doubt; see the notes after the results.", "structure": {"cell": {"a": 6.395, "b": 7.236, "c": 10.335, "beta": 114.18}, "sites": [["Fr", "2e", 0.1553, 0.25, 0.4061], ["Tl", "2e", 0.3239, 0.25, 0.9834], ["Mn", "2e", 0.6742, 0.25, 0.7912], ["Cl", "2e", 0.8815, 0.25, 0.0412], ["Cl", "2e", 0.8893, 0.25, 0.6555], ["Cl", "4f", 0.5612, 0.4861, 0.2637]], "relaxed_in": "r²SCAN+U+rVV10 (U = 1.7 eV on Mn)", "starting_structure": "a guess, made by putting other elements into another crystal's structure, with its cell estimated from like compounds, by learned potentials and a fit to DFT's volumes"}, "values": {"mean_charges_e": {"Fr": 0.89, "Tl": 0.75, "Mn": 1.37, "Cl": -0.75}, "mean_basin_volumes_Å3": {"Fr": 42.5, "Tl": 30.6, "Mn": 13.2, "Cl": 33.0}}, "ground_state": {"method": "r²SCAN+U+rVV10", "program": "our DFT code", "energy_above_hull_meV_per_atom": 53, "magnetic_order": "antiferromagnetic"}, "notes_on_the_results": {"notes": ["The remaining notes are on the crystal's structure and ground state.", "The crystal's relaxation moved far from the starting structure."]}, "run_times": {"this_property": ["Our DFT code, r²SCAN+U+rVV10 single point with Bader charges (14 atoms, 90 k-points, spin-polarised): 30 s on 16 vCPUs (AMD EPYC)."]}}